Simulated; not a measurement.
{"formula": "AcOsAl4Si2", "space_group": "P4/mmm", "property": "relaxed structure and formation energy", "method": {"name": "r²SCAN", "program": "dft", "known_error": "On alloys and other crystals with few anions or none in our tests, it missed measured formation enthalpies by 0.05 eV per atom and volumes by 1.5% on average."}, "notes": ["A learned potential took the relaxation's first steps, and DFT finished it. No distortion of lower symmetry was looked for, except any that an order of spins or orbitals brings, so the crystal may be unstable against one.", "The values with spin–orbit coupling rest on a further run, with no atom moved. All the others leave it out.", "The hull is built from a list of measured and predicted phases of these elements, in the same method. Most of those were relaxed by a learned potential and then loosely by DFT, which in a few left the potential's cell as it was.", "In our tests the cohesive energies of 22 transition metals missed by 0.4 eV per atom on average, and a compound carries its elements' errors in proportion.", "The states at the Fermi level are averaged over about 0.1 eV.", "The formation energy is relative to fcc Ac, hcp Os, fcc Al and diamond Si.", "Our list of phases has no other structure of this formula, so none was compared.", "Actinium has no stable isotope, so this crystal is radioactive."], "values": {"formation_energy_eV_per_atom": -0.501, "energy_above_hull_meV_per_atom": 6, "cohesive_energy_eV_per_atom": 4.92, "band_gap_eV": 0.0, "states_at_fermi_level_per_eV_per_atom": 0.35, "unenhanced_sommerfeld_coefficient_mJ_per_K2_per_mol_of_atoms": 0.82, "density_g_per_cm3": 6.35, "volume_Å3_per_atom": 19.0, "magnetic_order": "none", "formation_energy_with_spin_orbit_eV_per_atom": -0.493, "band_gap_with_spin_orbit_eV": 0.0, "states_at_fermi_level_with_spin_orbit_per_eV_per_atom": 0.33, "dimensions_of_bonding": 3, "is_polar": false, "nearest_neighbours_Å": {"Si–Si": 2.38, "Os–Al": 2.53, "Ac–Si": 3.25}, "neighbours": {"Ac": "8 Si at 3.25 Å and 8 Al at 3.53 Å", "Os": "8 Al at 2.53 Å [cube]", "Al": "2 Os at 2.53 Å, 5 Al (1 at 2.68 and 4 at 3.03 Å), 2 Si at 2.68 Å and 2 Ac at 3.53 Å", "Si": "1 Si at 2.38 Å, 4 Al at 2.68 Å and 4 Ac at 3.25 Å"}, "lowest_mixture_of_other_formulas": [{"formula": "Os4Al13", "space_group": "C2/m", "share_of_atoms": 0.531, "formation_energy_eV_per_atom": -0.501, "structure_is_from": "the Materials Project"}, {"formula": "AcAlSi2", "space_group": "P-3m1", "share_of_atoms": 0.375, "formation_energy_eV_per_atom": -0.49, "structure_is_by_analogy": true}, {"formula": "AcSi2", "space_group": "I4_1/amd", "share_of_atoms": 0.094, "formation_energy_eV_per_atom": -0.607, "structure_is_by_analogy": true}], "energy_above_that_mixture_meV_per_atom": 6}, "structure": {"cell": {"a": 4.28, "c": 8.295}, "sites": [["Ac", "1a", 0, 0, 0], ["Os", "1b", 0, 0, 0.5], ["Al", "4i", 0, 0.5, 0.3384], ["Si", "2h", 0.5, 0.5, 0.1433]], "relaxed_in": "r²SCAN", "before_relaxation": {"source": "a guess, made by putting other elements into another crystal's structure, and relaxing or resizing it with learned potentials", "space_group": "P4/mmm", "cell": {"a": 4.299, "c": 8.232}, "sites": [["Ac", "1a", 0, 0, 0], ["Os", "1b", 0, 0, 0.5], ["Al", "4i", 0, 0.5, 0.3377], ["Si", "2h", 0.5, 0.5, 0.1428]]}}, "notes_on_the_results": {"notes": ["The relaxed crystal is itself among the listed phases, one built by analogy with a form of CeIrAl₄Si₂.", "No moments survive from a start with parallel spins."]}, "run_times": {"relaxation_and_ground_state": ["The learned potential PET-MAD, first guess at the structure, which DFT may not use (8 atoms): 15 s on 4 vCPUs (AMD EPYC).", "r²SCAN single point, 4 runs (8 atoms): from 3 s (192 k-points, light settings) to 7 s (192 k-points, spin-polarised, light settings) on 4 vCPUs (AMD EPYC), summing to 24 s.", "r²SCAN relaxation (8 atoms, 294 k-points, 4 steps): 13 s on 4 vCPUs (AMD EPYC).", "r²SCAN relaxation (8 atoms, 576 k-points, 4 steps): 17 s on 16 vCPUs (Intel Xeon).", "r²SCAN single point with band energies (8 atoms, 294 k-points, bands at 158 k-points): 8 s on 4 vCPUs (AMD EPYC).", "r²SCAN single point with density of states (8 atoms, 128 k-points, 1,024-point k-mesh for the density of states): 6 s on 4 vCPUs (AMD EPYC).", "r²SCAN+SOC single point with density of states (8 atoms, 128 k-points, 1,024-point k-mesh for the density of states): 46 s on 16 vCPUs (Intel Xeon).", "Together these used 21 vCPU-minutes."]}}